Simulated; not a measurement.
{"formula": "MgSi2B12", "space_group": "Pnma", "property": "relaxed structure and formation energy", "method": {"name": "r²SCAN", "program": "dft", "known_error": "On alloys and other crystals with few anions or none in our tests, it missed measured formation enthalpies by 0.05 eV per atom and volumes by 1.5% on average. Its competing phases and elements may have used one too. Put on one zero, their energies agreed within 0.13 meV per atom in nine of ten, but about one magnetic run in fifty ended in another state."}, "notes": ["A learned potential took the relaxation's first steps, and DFT finished it. No distortion of lower symmetry was looked for, except any that an order of spins or orbitals brings, so the crystal may be unstable against one.", "The hull is built from a list of measured and predicted phases of these elements, in the same method. Most of those were relaxed by a learned potential and then loosely by DFT, which in a few left the potential's cell as it was.", "A label such as Si1 counts that element's sites, in the structure's order.", "Our list of phases has no other structure of this formula, so none was compared.", "The gap in r²SCAN is typically 20 to 30% too narrow, by our tests."], "structure": {"cell": {"a": 11.003, "b": 6.113, "c": 8.377}, "sites": [["Mg", "4c", 0.0709, 0.25, 0.1589], ["Si", "4c", 0.0817, 0.25, 0.8679], ["Si", "4c", 0.4155, 0.25, 0.1012], ["B", "4c", 0.1007, 0.25, 0.4454], ["B", "4c", 0.1534, 0.25, 0.6487], ["B", "4c", 0.3526, 0.25, 0.3454], ["B", "4c", 0.403, 0.25, 0.5569], ["B", "8d", 0.1693, 0.5148, 0.9668], ["B", "8d", 0.1728, 0.017, 0.5301], ["B", "8d", 0.2082, 0.5919, 0.1662], ["B", "8d", 0.213, 0.091, 0.3335]], "relaxed_in": "r²SCAN", "before_relaxation": {"source": "a measured one from the Crystallography Open Database", "space_group": "Pnma", "cell": {"a": 10.98, "b": 6.11, "c": 8.365}, "sites": [["Mg", "4c", 0.0698, 0.25, 0.1589], ["Si", "4c", 0.0818, 0.25, 0.8681], ["Si", "4c", 0.4153, 0.25, 0.1006], ["B", "4c", 0.1, 0.25, 0.4456], ["B", "4c", 0.1528, 0.25, 0.6495], ["B", "4c", 0.3526, 0.25, 0.3445], ["B", "4c", 0.4035, 0.25, 0.5574], ["B", "8d", 0.169, 0.5142, 0.9665], ["B", "8d", 0.1724, 0.0164, 0.5305], ["B", "8d", 0.2082, 0.5921, 0.1667], ["B", "8d", 0.2126, 0.0905, 0.3332]]}}, "values": {"formation_energy_eV_per_atom": -0.133, "energy_above_hull_meV_per_atom": 0, "cohesive_energy_eV_per_atom": 5.82, "band_gap_eV": 2.11, "gap_is_direct": false, "least_direct_gap_eV": 2.22, "density_g_per_cm3": 2.48, "volume_Å3_per_atom": 9.39, "magnetic_order": "none", "dimensions_of_bonding": 3, "is_polar": false, "nearest_neighbours_Å": {"B–B": 1.75, "Si–B": 1.99, "Mg–B": 2.35}, "neighbours": {"Mg": "9 B at 2.35 to 2.58 Å and 2 Si at 2.44 and 2.64 Å", "Si1 and Si2": "4 B at 1.99 to 2.16 Å and 1 Mg at 2.44 to 2.64 Å [SiB₄ tetrahedron, angles 97 to 131°]", "B1, B3 and B4": "5 B at 1.78 to 1.86 Å, 1 Si at 2.06 to 2.16 Å and 1 Mg at 2.40 to 2.58 Å", "B2 and B6": "5 B at 1.75 to 1.82 Å and 1 Si at 1.99 to 2.00 Å", "B5": "5 B at 1.77 to 1.82 Å, 1 Si at 2.06 Å and 1 Mg at 2.53 Å", "B7 and B8": "6 B at 1.76 to 1.94 Å and 1 Mg at 2.35 to 2.58 Å"}, "shortest_distances_of_other_pairs_Å": {"Si–Si": 3.79}, "lowest_mixture_of_other_formulas": [{"formula": "MgB7", "space_group": "Imma", "share_of_atoms": 0.533, "formation_energy_eV_per_atom": -0.16, "structure_is_from": "the Materials Project"}, {"formula": "SiB3", "space_group": "Imma", "share_of_atoms": 0.444, "formation_energy_eV_per_atom": -0.043, "structure_is_from": "the Materials Project"}, {"formula": "Si", "share_of_atoms": 0.022}], "energy_above_that_mixture_meV_per_atom": -29}, "measured": ["Measured at an unlisted temperature: a = 10.980 Å, b = 6.110 Å and c = 8.365 Å (Ludwig and Hillebrecht, Journal of Solid State Chemistry, 2006; COD 1511389). The relaxed volume is 0.4% larger. In the measured cell, the relaxed fractional coordinates put every atom within 0.02 Å of its measured place.", "Measured: volume 9.35 Å³/atom (diffraction)."], "notes_on_the_results": {"notes": ["The formation energy is relative to hcp Mg, diamond Si and α-rhombohedral B.", "The relaxed crystal is itself among the listed phases, one from the Materials Project, and the Materials Project or the COD lists a sample in its space group.", "No moments survive from a start with parallel spins.", "The band gap is indirect, from a point near k = (0.25, 0, 0.07) to a point near k = (0, 0.17, 0). At their nearest, the two edges' k-points lie 0.23 Å⁻¹ apart. The least direct gap lies at a point near k = (0, 0.11, 0). Here k is in the reciprocal axes of the conventional cell."]}, "run_times": {"relaxation_and_ground_state": ["The learned potential PET-MAD, first guess at the structure, which DFT may not use (60 atoms): 13 s on 4 vCPUs (AMD EPYC).", "r²SCAN single point, 2 runs (60 atoms): 12 s (16 k-points, spin-polarised) and 12 s (72 k-points) on 16 vCPUs (AMD EPYC).", "r²SCAN relaxation (60 atoms, 16 k-points, 5 steps): 20 s on 16 vCPUs (AMD EPYC).", "r²SCAN single point with band energies, 5 runs (60 atoms, 16 k-points): from 11 s (bands at 17 k-points) to 20 s (bands at 44 k-points) on 16 vCPUs (AMD EPYC), summing to 77 s.", "Together these used 33 vCPU-minutes."]}}